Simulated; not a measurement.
{"formula": "Y2PdCu4Ga3", "space_group": "P-4m2", "property": "orbital make-up of the electronic states", "method": {"name": "r²SCAN, with Löwdin's projections of the states", "program": "our DFT code", "known_error": "In our tests on 61 crystals, our DFT code and VASP agreed within 0.05 eV on a centre and 1 point on a share nine times in ten, but another choice of orbitals often changes a share by 10 to 60% of itself, and typically moves a centre by 0.1 eV, or by 0.3 for an early metal's d and 0.7 for a metal's p."}, "notes": ["Our DFT code projects the states on free atoms' orbitals, made orthogonal by Löwdin's method, and our own script averages over energy, so counts and shares are approximate.", "A shell's centre is the mean energy of the middle 80% of its filled states, over all its element's atoms, and its marks are the means around their 10% and 90% points. Its count includes its share of the bonds, so a formally empty shell has one too.", "Energies are from the Fermi level, and states are counted down to −12 eV, or −17 for Y 4d, Ga 4s and Ga 4p. A shell may have gaps between its marks, so its centre is a mean and needn't be a level. Weight in a distant band can pull a mark far out, and the centre too.", "Densities of states are of both spins, and are converged to about 5%, except beside narrow peaks and in dips. Those at the Fermi level are averaged over about 0.1 eV, so beside a steep edge they take in its tail.", "The rest of the states lies in shells that aren't named, such as most elements' outer s, or in no orbital, as between the atoms. Most metals' empty p shells aren't projected on, so their neighbours' counts and shares take in part of that weight.", "The d shell of Y is wide enough to take in part of the neighbours' states, so its weight in the filled states and at the Fermi level can be too high."], "structure": {"cell": {"a": 4.023, "c": 10.411}, "sites": [["Y", "2g", 0, 0.5, 0.2536], ["Pd", "1a", 0, 0, 0], ["Cu", "1c", 0.5, 0.5, 0.5], ["Cu", "1d", 0, 0, 0.5], ["Cu", "2g", 0, 0.5, 0.8561], ["Ga", "1b", 0.5, 0.5, 0], ["Ga", "2g", 0, 0.5, 0.6285]], "relaxed_in": "r²SCAN", "starting_structure": "a calculated one from the Alexandria database"}, "values": {"filled_shells": {"Y 4d": {"electrons_per_atom": 2.0, "centre_eV": -2.42, "lower_mark_eV": -6.5, "upper_mark_eV": -0.3}, "Pd 4d": {"electrons_per_atom": 9.4, "centre_eV": -3.21, "lower_mark_eV": -4.6, "upper_mark_eV": -1.5}, "Cu 3d": {"electrons_per_atom": 9.7, "centre_eV": -3.34, "lower_mark_eV": -4.2, "upper_mark_eV": -2.3}, "Ga 4s": {"electrons_per_atom": 1.3, "centre_eV": -6.76, "lower_mark_eV": -8.7, "upper_mark_eV": -1.7}, "Ga 4p": {"electrons_per_atom": 2.6, "centre_eV": -2.8, "lower_mark_eV": -5.5, "upper_mark_eV": -0.5}}, "states_at_the_fermi_level_per_eV_per_atom": 0.54, "mean_states_per_eV_per_atom_in_ranges_from_the_fermi_level": {"−1.5 to 0 eV": 0.51, "−0.3 to 0 eV": 0.46, "0 to 0.3 eV": 0.56, "0 to 1.5 eV": 0.44}, "shares_at_the_fermi_level_percent": {"Y 4d": 35, "Ga 4p": 33, "Cu 3d": 10, "Pd 4d": 5, "Ga 4s": 3, "the rest": 14}, "states_at_the_fermi_level_per_eV_per_atom_of_its_element": {"Y 4d": 0.95, "Pd 4d": 0.26, "Cu 3d": 0.13, "Ga 4s": 0.048, "Ga 4p": 0.6}}, "ground_state": {"method": "r²SCAN", "program": "our DFT code", "energy_above_hull_meV_per_atom": 76, "magnetic_order": "none"}, "notes_on_the_results": {"notes": ["Within 1.5 eV of the Fermi level the density of states, per eV and atom and averaged over about 0.1 eV, is highest (0.67) at −1.05 eV. Within 1.5 eV of the Fermi level it is lowest (0.28) at the upper end of that range."]}, "run_times": {"this_property": ["Our DFT code, r²SCAN single point with density of states (10 atoms, 324 k-points, 1,792-point k-mesh for the density of states): 23 s on 16 vCPUs (AMD EPYC)."]}}